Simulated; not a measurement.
{"formula": "Eu6ReO12", "space_group": "R-3", "property": "Bader charges", "method": {"name": "r²SCAN, with Bader's analysis of the density", "program": "our DFT code", "known_error": "In our tests on over 100 crystals, our DFT code's and VASP's mean charges of an element differed by 0.01 e in the median, and by about 0.3 e at most, in perchlorates, where our DFT code's match a calculation with all the electrons."}, "notes": ["Sites are numbered by element in the order of the structure's list, and are given only where an element's atoms differ by 0.05 e or more.", "A Bader charge is not an oxidation state: in a salt it's usually smaller, and in an alloy it also counts how the atoms share the space.", "Our own script averages the atoms' charges, and gives any maximum of the density on a bond between two like atoms of a non-metal or metalloid to those atoms.", "Electrons between the atoms, as in an electride, count as an atom's unless the density has a maximum there.", "The values leave out spin–orbit coupling.", "The remaining notes are on the crystal's structure and ground state.", "r²SCAN can make the volume of a compound of divalent Eu 5% too small. It also binds trivalent Eu too weakly, by about 0.6 eV for each Eu atom beyond its usual error, in our test against measurement.", "r²SCAN can choose the wrong magnetic order in a metal."], "caution": "The crystal's structure or ground state is in some doubt; see the notes after the results.", "structure": {"cell": {"a": 9.966, "c": 9.631}, "sites": [["Eu", "18f", 0.0434, 0.2538, 0.6461], ["Re", "3a", 0, 0, 0], ["O", "18f", 0.0329, 0.226, 0.4016], ["O", "18f", 0.0403, 0.1746, 0.8915]], "relaxed_in": "r²SCAN", "starting_structure": "a guess, made by putting other elements into another crystal's structure, and relaxing or resizing it with learned potentials"}, "values": {"mean_charges_e": {"Eu": 2.0, "Re": 3.1, "O": -1.26}, "charges_of_unlike_sites_e": {"O1": -1.33, "O2": -1.19}, "mean_basin_volumes_Å3": {"Eu": 15.7, "Re": 8.8, "O": 14.4}}, "ground_state": {"method": "r²SCAN", "program": "our DFT code", "energy_above_hull_meV_per_atom": 0, "magnetic_order": "ferromagnetic"}, "notes_on_the_results": {"notes": ["The remaining notes are on the crystal's structure and ground state.", "Its Eu has a moment of about 6 μB, which marks it as trivalent, or nearly so. The real trivalent ion has no moment in its ground state, since its orbital moment, which is left out here, cancels its spin. r²SCAN also puts its one empty majority-spin 4f level at or just above the Fermi level, which closes any real gap or makes it far too narrow.", "r²SCAN puts europium's filled 4f states too high, which often closes a gap, and then makes its magnetic order unreliable. In that functional the crystal's electrons nearly fill whole bands, so the real one may well be a semiconductor."]}, "run_times": {"this_property": ["Our DFT code, r²SCAN single point with Bader charges (19 atoms, 8×8×8 k-mesh, spin-polarised): 2.4 min on 16 vCPUs (Intel Xeon)."]}}